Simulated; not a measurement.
{"case": "Be in place of Ga or In at the interface of In₀.₅Ga₀.₅As on InP(001)", "method": "The results below are calculated by density functional theory, and not measured. Each follows the name of its functional. The learned potential PET-MAD relaxed 101 starting structures. From its lowest and displacements of the best, r²SCAN in our DFT code (PAW, 500 eV, Gaussian smearing of 0.1 eV) relaxed 22 to 0.02 eV/Å on a shifted 3×3 k-mesh, and gave the listed sites' values on 7×7. The cell keeps the clean superlattice's size. HSE06, also in our DFT code, ran on the whole cell at r²SCAN's structures. Its value is its difference from r²SCAN on 2×2, added to r²SCAN's. Taking that on 2×2 with another shift instead moves the energies and shifts that are given by up to 0.01 eV. For 1 of HSE06's sites our DFT code warned that a state with a gap or unpaired electrons might lie lower, which wasn't pursued. Band edges are the bulk crystal's in the same functional, placed in the cell by the potential at its atoms. For the lower density, only each region's lowest site, and any undistorted rival of a distorted one, were relaxed again by r²SCAN in a wider cell, with spin where they had it and values on 4×4. The meshes leave a change of under about 0.03 eV between the densities unresolved. A site has spin only where a moment is given. Nothing has spin–orbit coupling.", "check_against_measurements": "Eight partition energies, of B, P and As between Si or Ge and SiGe and of Be and Zn at junctions on GaAs and InP, were compared with values worked out from measured concentrations, after scaling to the measured alloy where that differed. r²SCAN had the preferred side right in all eight and missed them by 0.05 eV (root mean square), and HSE06 by 0.07 eV, against 0.12 eV for guessing no preference. Arsenic was tested only against Ge, and the values on Si are means over two ordered alloys, of which that with 25% Ge gave P no preference. No measurement tested the segregation energies to the interface itself, the shifts, the offsets, any interstitial, any other dopant or host, or any other sort of junction.", "numerical_checks": "In 13 cases at such junctions, r²SCAN single points in VASP came within 0.02 eV of our DFT code's for one segregation energy each and any shift, and a finer k-mesh moved those by up to 0.02 eV. A longer search found no lower site for that energy. In eight more, with Li, Na, Cu, Br, Tl, Pb, Sc and Cd, r²SCAN in VASP came within 0.03 eV.", "limits": "This is one ordered interface at 0 K, with one dopant atom in each cell. It has no steps, dislocations, vacancies, clusters or second phases, which can dominate a real sample, and nothing tests whether so much of the dopant would dissolve.", "interface": "Calculated figures here are r²SCAN's, unless another method is named. The cell is a coherent (001) superlattice of 28 Å of InP and 31 Å of In₀.₅Ga₀.₅As, in the zinc-blende structure, at r²SCAN's lattice constant of InP (a = 5.907 Å). The In₀.₅Ga₀.₅As is stretched by 0.3% in the plane. The In₀.₅Ga₀.₅As is an ordered stand-in for the random alloy, in which every As has two In and two Ga neighbours. Its cations have the CuAu order, along an axis in the interface's plane. At both interfaces the InP ends in In, which bonds to As. The atoms and the period were relaxed in r²SCAN from the ideal lattice's sites. No intermixed or stepped interface was tried, and there are no dislocations.", "definitions": "The segregation energy is that of the cell with Be on the lowest site found at the interface, less that with it on the lowest found in one side's interior, both in place of Ga or In. It is negative where the dopant prefers the interface, which reaches from about 4.0 Å under the boundary to 3.0 Å over it. The boundary is the height at which InP, below, meets In₀.₅Ga₀.₅As. The energies in sites count from that lowest site at the interface. Every cell is neutral and has one dopant, so in an interior too the dopants form a sheet. Its carriers can pass to the other side, 1 to 2 nm away, so that reference isn't a bulk crystal's at a set Fermi level. The shift is the rise that the dopant gives to the bands of In₀.₅Ga₀.₅As against those of InP, from the electrostatic potential at each side's deep atoms, followed along its slope to the boundary. Only one of the cell's two interfaces is doped. An offset is the edge of In₀.₅Ga₀.₅As less that of InP. Sites that replace different atoms are compared at the chemical potentials that the crystals InP, InAs and GaAs set. It wasn't tried in place of P or As or as an interstitial, where it may lie lower.", "dopant_density_in_1e14_per_cm2": 1.43, "segregation_energy_eV": {"from the interior of InP": {"r2SCAN": -0.25, "HSE06": -0.31}, "from the interior of In₀.₅Ga₀.₅As": {"r2SCAN": 0.01, "HSE06": 0.02}}, "band_offset_shift_eV": {"r2SCAN": null, "HSE06": null}, "lowest_site_at_the_interface": {"relaxed_in": "r2SCAN", "place": "the second atomic layer of In₀.₅Ga₀.₅As", "sort": "in place of Ga", "height_over_the_boundary_A": 2.3, "neighbours": "4 As at 2.30 to 2.32 Å", "replaces_atom": 83}, "partition_energy_eV": {"inside In₀.₅Ga₀.₅As less inside InP": {"r2SCAN": -0.27, "HSE06": -0.32}}, "band_offsets_eV": {"r2SCAN": {"clean": {"valence": 0.36, "conduction": -0.4}}, "HSE06": {"clean": {"valence": 0.4, "conduction": -0.36}}}, "at_a_lower_density_in_r2SCAN": {"dopant_density_in_1e14_per_cm2": 0.72, "segregation_energy_eV": {"from the interior of InP": -0.17, "from the interior of In₀.₅Ga₀.₅As": 0.0}, "band_offset_shift_eV": null, "neighbours_at_the_interface": "4 As at 2.30 to 2.33 Å"}, "sites": [{"relaxed_in": "r2SCAN", "place": "the interior of InP", "sort": "in place of In", "height_over_the_boundary_A": -15.6, "neighbours": "4 P at 2.27 Å", "replaces_atom": 33, "counts_as_the_interface": false, "energy_eV": {"r2SCAN": 0.25, "HSE06": 0.31}}, {"relaxed_in": "r2SCAN", "place": "the seventh atomic layer of InP", "sort": "in place of In", "height_over_the_boundary_A": -9.7, "neighbours": "4 P at 2.27 Å", "replaces_atom": 49, "counts_as_the_interface": false, "energy_eV": {"r2SCAN": 0.24}}, {"relaxed_in": "r2SCAN", "place": "the third atomic layer of InP", "sort": "in place of In", "height_over_the_boundary_A": -3.8, "neighbours": "4 P at 2.26 to 2.27 Å", "replaces_atom": 65, "counts_as_the_interface": true, "energy_eV": {"r2SCAN": 0.14}, "band_offset_shift_eV": {"r2SCAN": null}}, {"relaxed_in": "r2SCAN", "place": "the first atomic layer of InP", "sort": "in place of In", "height_over_the_boundary_A": -0.8, "neighbours": "2 P at 2.25 Å and 2 As at 2.34 Å", "replaces_atom": 73, "counts_as_the_interface": true, "energy_eV": {"r2SCAN": 0.05, "HSE06": 0.08}, "band_offset_shift_eV": {"r2SCAN": null, "HSE06": null}}, {"relaxed_in": "r2SCAN", "place": "the second atomic layer of In₀.₅Ga₀.₅As", "sort": "in place of In", "height_over_the_boundary_A": 2.2, "neighbours": "4 As at 2.34 Å", "replaces_atom": 81, "counts_as_the_interface": true, "energy_eV": {"r2SCAN": 0.1}, "band_offset_shift_eV": {"r2SCAN": null}}, {"relaxed_in": "r2SCAN", "place": "the second atomic layer of In₀.₅Ga₀.₅As", "sort": "in place of Ga", "height_over_the_boundary_A": 2.3, "neighbours": "4 As at 2.30 to 2.32 Å", "replaces_atom": 83, "counts_as_the_interface": true, "energy_eV": {"r2SCAN": 0.0, "HSE06": 0.0}, "band_offset_shift_eV": {"r2SCAN": null, "HSE06": null}}, {"relaxed_in": "r2SCAN", "place": "the interior of In₀.₅Ga₀.₅As", "sort": "in place of Ga", "height_over_the_boundary_A": 14.0, "neighbours": "4 As at 2.32 Å", "replaces_atom": 115, "counts_as_the_interface": false, "energy_eV": {"r2SCAN": -0.01, "HSE06": -0.02}}, {"relaxed_in": "r2SCAN", "place": "the interior of In₀.₅Ga₀.₅As", "sort": "in place of In", "height_over_the_boundary_A": 14.0, "neighbours": "4 As at 2.33 to 2.34 Å", "replaces_atom": 113, "counts_as_the_interface": false, "energy_eV": {"r2SCAN": 0.03}}], "change_in_an_electrons_potential_energy": {"about": "In r²SCAN, with the dopant on that lowest site: the median over the other atoms in slices of 4 Å, against the deep atoms of InP.", "height_over_the_boundary_A": [-26, -22, -19, -14, -10, -6, -2, 2, 6, 10, 14, 18, 22, 26, 29], "eV": [-0.08, -0.06, -0.03, 0.0, 0.05, 0.09, 0.15, 0.23, 0.09, -0.05, -0.11, -0.13, -0.13, -0.12, -0.1]}, "why_null": ["For r²SCAN's shift, HSE06's shift, the lower density's shift and a shift in sites: the doped cell has a partly filled band or bent bands, so that the shift depends on where it's read."], "structures": {"about": "Cartesian positions in Å, both relaxed in r²SCAN. The doped one has the lowest site at the interface, and began from PET-MAD's relaxed structure. Atoms count from 1.", "cell": [[8.3534, 0.0, 0.0], [0.0, 8.3534, 0.0], [0.0, 0.0, 59.037]], "boundary_z": 28.12, "clean": ["In 0.000 0.000 0.768", "In 4.177 4.177 0.768", "In 4.176 0.000 0.716", "In 0.000 4.177 0.716", "P 2.101 0.021 2.221", "P 6.277 4.197 2.221", "P 6.252 -0.022 2.221", "P 2.076 4.154 2.221", "In 2.088 2.088 3.721", "In 6.265 6.264 3.720", "In 2.088 6.264 3.679", "In 6.265 2.088 3.679", "P 4.186 2.090 5.176", "P 0.010 6.267 5.176", "P 4.166 6.262 5.176", "P -0.011 2.085 5.176", "In 0.000 -0.001 6.656", "In 4.176 4.176 6.656", "In 4.176 -0.001 6.651", "In 0.000 4.176 6.650", "P 2.089 0.001 8.130", "P 6.266 4.178 8.130", "P 6.264 -0.003 8.130", "P 2.087 4.174 8.130", "In 2.088 2.087 9.609", "In 6.265 6.264 9.609", "In 2.088 6.264 9.604", "In 6.264 2.088 9.604", "P 4.177 2.088 11.083", "P 0.001 6.264 11.083", "P 4.175 6.264 11.083", "P -0.002 2.087 11.083", "In -0.001 -0.001 12.560", "In 4.176 4.176 12.560", "In 4.176 -0.001 12.560", "In 0.000 4.176 12.560", "P 2.088 -0.001 14.037", "P 6.264 4.176 14.037", "P 6.265 -0.001 14.037", "P 2.088 4.176 14.037", "In 2.088 2.088 15.514", "In 6.264 6.264 15.514", "In 2.088 6.264 15.514", "In 6.264 2.088 15.514", "P 4.176 2.087 16.990", "P -0.001 6.263 16.990", "P 4.176 6.265 16.990", "P 0.000 2.089 16.990", "In -0.001 -0.001 18.465", "In 4.176 4.176 18.465", "In 4.176 -0.001 18.469", "In -0.001 4.176 18.469", "P 2.085 -0.002 19.944", "P 6.262 4.175 19.944", "P 6.267 0.001 19.944", "P 2.090 4.178 19.944", "In 2.087 2.088 21.418", "In 6.264 6.265 21.418", "In 2.088 6.265 21.423", "In 6.264 2.088 21.423", "P 4.173 2.078 22.897", "P -0.004 6.255 22.897", "P 4.178 6.275 22.898", "P 0.002 2.098 22.898", "In -0.001 0.000 24.353", "In 4.175 4.177 24.353", "In 4.176 0.000 24.395", "In -0.001 4.177 24.395", "P 2.066 -0.012 25.853", "P 6.242 4.165 25.853", "P 6.285 0.013 25.853", "P 2.109 4.189 25.853", "In 2.088 2.089 27.306", "In 6.264 6.266 27.306", "In 2.088 6.266 27.358", "In 6.265 2.089 27.358", "As 4.150 1.977 28.914", "As -0.026 6.154 28.914", "As 4.202 6.379 28.914", "As 0.026 2.202 28.914", "In -0.002 0.001 30.340", "In 4.175 4.178 30.341", "Ga 4.175 0.001 30.397", "Ga -0.001 4.178 30.397", "As 2.157 -0.106 31.833", "As 6.334 4.071 31.833", "As 6.193 0.108 31.834", "As 2.017 4.284 31.834", "In 2.087 2.089 33.274", "In 6.263 6.266 33.274", "Ga 2.087 6.266 33.320", "Ga 6.264 2.090 33.320", "As 4.248 2.003 34.763", "As 0.071 6.180 34.763", "As 4.103 6.353 34.763", "As -0.073 2.176 34.763", "In -0.001 0.001 36.225", "In 4.175 4.178 36.225", "Ga 4.176 0.001 36.231", "Ga -0.001 4.178 36.231", "As 2.169 -0.085 37.693", "As 6.346 4.092 37.693", "As 6.182 0.087 37.693", "As 2.005 4.264 37.694", "In 2.087 2.089 39.156", "In 6.264 6.266 39.156", "Ga 2.087 6.266 39.161", "Ga 6.264 2.089 39.162", "As 4.258 2.006 40.624", "As 0.081 6.183 40.624", "As 4.094 6.350 40.624", "As -0.083 2.173 40.624", "In -0.001 0.001 42.090", "In 4.176 4.178 42.090", "Ga 4.175 0.001 42.090", "Ga -0.001 4.178 42.090", "As 2.171 -0.082 43.555", "As 6.347 4.094 43.555", "As 6.181 0.084 43.555", "As 2.004 4.261 43.555", "In 2.088 2.089 45.021", "In 6.264 6.266 45.021", "Ga 2.088 6.266 45.021", "Ga 6.265 2.089 45.021", "As 4.260 2.006 46.486", "As 0.083 6.183 46.486", "As 4.093 6.348 46.487", "As -0.084 2.171 46.487", "In -0.001 0.000 47.954", "In 4.176 4.177 47.954", "Ga 4.176 0.000 47.950", "Ga -0.001 4.177 47.950", "As 2.174 -0.081 49.417", "As 6.350 4.095 49.417", "As 6.178 0.083 49.417", "As 2.002 4.259 49.417", "In 2.088 2.089 50.886", "In 6.265 6.266 50.885", "Ga 2.088 6.265 50.879", "Ga 6.265 2.089 50.880", "As 4.263 2.015 52.348", "As 0.086 6.192 52.348", "As 4.090 6.338 52.348", "As -0.087 2.161 52.348", "In 0.000 0.000 53.837", "In 4.177 4.176 53.837", "Ga 4.176 0.000 53.791", "Ga 0.000 4.176 53.791", "As 2.195 -0.071 55.278", "As 6.372 4.106 55.278", "As 6.158 0.070 55.277", "As 1.981 4.247 55.277", "In 2.088 2.088 56.770", "In 6.265 6.265 56.770", "Ga 2.088 6.264 56.714", "Ga 6.265 2.088 56.714", "As 4.289 2.114 58.197", "As 0.112 6.291 58.197", "As 4.064 6.239 58.197", "As -0.112 2.062 58.197"], "doped": ["In 0.000 -0.014 0.756", "In 4.177 4.163 0.756", "In 4.176 -0.014 0.704", "In 0.000 4.163 0.704", "P 2.100 0.008 2.210", "P 6.277 4.184 2.210", "P 6.252 -0.035 2.210", "P 2.076 4.142 2.210", "In 2.088 2.075 3.716", "In 6.265 6.251 3.716", "In 2.088 6.251 3.675", "In 6.265 2.075 3.675", "P 4.186 2.077 5.173", "P 0.010 6.254 5.173", "P 4.166 6.249 5.173", "P -0.010 2.072 5.173", "In 0.000 -0.014 6.659", "In 4.176 4.163 6.659", "In 4.176 -0.014 6.654", "In 0.000 4.163 6.653", "P 2.089 -0.011 8.134", "P 6.266 4.165 8.134", "P 6.264 -0.016 8.134", "P 2.087 4.161 8.134", "In 2.088 2.075 9.619", "In 6.265 6.251 9.619", "In 2.088 6.251 9.615", "In 6.265 2.075 9.615", "P 4.177 2.075 11.095", "P 0.001 6.252 11.095", "P 4.175 6.251 11.095", "P -0.001 2.075 11.095", "In 0.000 -0.013 12.578", "In 4.176 4.163 12.578", "In 4.176 -0.013 12.577", "In 0.000 4.163 12.579", "P 2.088 -0.013 14.055", "P 6.264 4.164 14.056", "P 6.264 -0.013 14.055", "P 2.088 4.163 14.056", "In 2.089 2.075 15.539", "In 6.264 6.252 15.539", "In 2.089 6.252 15.539", "In 6.264 2.074 15.539", "P 4.176 2.073 17.018", "P -0.001 6.252 17.015", "P 4.176 6.254 17.018", "P 0.000 2.075 17.015", "In 0.000 -0.013 18.497", "In 4.176 4.164 18.498", "In 4.176 -0.013 18.506", "In 0.000 4.164 18.498", "P 2.083 -0.014 19.979", "P 6.264 4.163 19.974", "P 6.269 -0.012 19.979", "P 2.088 4.165 19.974", "In 2.085 2.078 21.459", "In 6.268 6.250 21.459", "In 2.085 6.250 21.464", "In 6.267 2.078 21.463", "P 4.174 2.069 22.931", "P -0.003 6.237 22.944", "P 4.179 6.260 22.932", "P 0.001 2.091 22.944", "In 0.000 -0.012 24.401", "In 4.176 4.164 24.399", "In 4.176 -0.012 24.431", "In -0.001 4.164 24.463", "P 2.072 -0.022 25.890", "P 6.233 4.152 25.910", "P 6.281 -0.003 25.890", "P 2.118 4.176 25.910", "In 2.136 2.070 27.368", "In 6.215 6.259 27.368", "In 2.134 6.263 27.415", "In 6.218 2.066 27.415", "As 4.153 1.850 29.017", "As -0.025 6.155 28.922", "As 4.199 6.480 29.018", "As 0.023 2.176 28.922", "In -0.002 -0.011 30.388", "In 4.175 4.165 30.256", "Be 4.175 -0.011 30.374", "Ga -0.001 4.167 30.377", "As 2.275 -0.124 31.705", "As 6.321 4.063 31.799", "As 6.075 0.098 31.706", "As 2.030 4.265 31.800", "In 2.096 2.029 33.173", "In 6.256 6.298 33.174", "Ga 2.099 6.293 33.216", "Ga 6.255 2.035 33.215", "As 4.249 1.986 34.695", "As 0.074 6.176 34.668", "As 4.104 6.343 34.695", "As -0.075 2.152 34.669", "In 0.000 -0.013 36.135", "In 4.176 4.164 36.137", "Ga 4.177 -0.012 36.152", "Ga -0.001 4.164 36.118", "As 2.167 -0.099 37.620", "As 6.352 4.077 37.608", "As 6.186 0.073 37.620", "As 2.000 4.251 37.608", "In 2.086 2.079 39.074", "In 6.267 6.248 39.074", "Ga 2.085 6.250 39.080", "Ga 6.267 2.078 39.081", "As 4.258 1.994 40.549", "As 0.080 6.166 40.554", "As 4.094 6.334 40.549", "As -0.082 2.161 40.554", "In 0.000 -0.013 42.019", "In 4.176 4.164 42.019", "Ga 4.176 -0.013 42.017", "Ga 0.000 4.164 42.024", "As 2.172 -0.097 43.490", "As 6.347 4.080 43.493", "As 6.181 0.070 43.490", "As 2.006 4.247 43.493", "In 2.089 2.074 44.961", "In 6.264 6.253 44.961", "Ga 2.088 6.252 44.962", "Ga 6.264 2.074 44.962", "As 4.259 1.993 46.432", "As 0.083 6.170 46.431", "As 4.093 6.334 46.432", "As -0.083 2.156 46.431", "In 0.000 -0.013 47.906", "In 4.177 4.163 47.905", "Ga 4.176 -0.014 47.901", "Ga 0.000 4.163 47.899", "As 2.174 -0.095 49.372", "As 6.351 4.082 49.371", "As 6.179 0.068 49.372", "As 2.002 4.244 49.371", "In 2.088 2.075 50.846", "In 6.265 6.251 50.846", "Ga 2.088 6.251 50.840", "Ga 6.265 2.075 50.840", "As 4.263 2.003 52.311", "As 0.086 6.179 52.311", "As 4.090 6.323 52.311", "As -0.086 2.147 52.311", "In 0.000 -0.014 53.807", "In 4.177 4.163 53.807", "Ga 4.177 -0.014 53.760", "Ga 0.000 4.163 53.760", "As 2.195 -0.084 55.250", "As 6.372 4.093 55.250", "As 6.158 0.056 55.250", "As 1.981 4.233 55.250", "In 2.088 2.075 56.749", "In 6.265 6.251 56.749", "Ga 2.088 6.251 56.692", "Ga 6.265 2.074 56.692", "As 4.289 2.101 58.178", "As 0.112 6.277 58.178", "As 4.064 6.225 58.178", "As -0.112 2.049 58.178"]}, "run_times": ["r²SCAN relaxation in our DFT code, 23 runs (160 atoms): 236 to 750 s each on 16 vCPUs (AMD EPYC).", "search of the dopant's sites with the learned potential PET-MAD (160 atoms): 153 s on 16 vCPUs (Intel Xeon).", "r²SCAN single point in our DFT code, 12 runs (2 to 160 atoms): 6 to 115 s each on 16 vCPUs (AMD EPYC).", "r²SCAN single point in our DFT code, 17 runs (160 atoms): 197 to 521 s each on 32 vCPUs (AMD EPYC).", "HSE06 single point in our DFT code, 10 runs (160 atoms): 180 to 251 s each on 32 vCPUs (AMD EPYC).", "HSE06 single point in our DFT code, 2 runs (2 atoms): 9 to 14 s each on 16 vCPUs (AMD EPYC).", "r²SCAN relaxation in our DFT code, 4 runs (320 atoms): 201 to 443 s each on 32 vCPUs (AMD EPYC).", "r²SCAN single point in our DFT code, 4 runs (320 atoms): 320 to 1,358 s each on 60 vCPUs (AMD EPYC, Intel Xeon).", "r²SCAN band edges of a bulk crystal in our DFT code, 4 runs (2 to 8 atoms): 5 to 19 s each on 16 vCPUs (AMD EPYC).", "HSE06 band edges of a bulk crystal in our DFT code, 2 runs (2 to 8 atoms): 9 to 37 s each on 16 vCPUs (AMD EPYC)."]}